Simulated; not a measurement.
{"formula": "AgIn(SeO4)2", "space_group": "C2/m", "property": "Raman spectrum", "method": {"name": "harmonic modes at Γ, from force constants, Born charges and Raman tensors by perturbation theory in r²SCAN, with Placzek's formula for a powder's areas at 532 nm and 300 K, off resonance", "program": "The DFT code, with our own scripts for the modes, their symmetries and their areas", "known_error": "In our tests on 40 insulators, half of 110 measured Raman lines were met within 1.4%, and nine in ten within 7%; the line of largest area was the one that is measured strongest in 8 of 10 crystals (whose spectra we took from memory), and no efficiency was set against a measured one."}, "notes": ["Strongest means of largest area. Widths aren't calculated, and a narrow line may stand taller.", "Only a few kinds of bond are examined in naming a mode's motion, so it may also stretch others.", "The remaining notes are on the crystal's structure and ground state.", "r²SCAN puts Cu's and Ag's filled d levels too high, so such a compound's gap is typically 0.8 to 1.5 eV too narrow, and can close."], "caution": "Some of these results are doubtful; see the notes after them.", "structure": {"cell": {"a": 8.428, "b": 5.609, "c": 7.409, "beta": 89.22}, "sites": [["Ag", "2a", 0, 0, 0], ["In", "2c", 0, 0, 0.5], ["Se", "4i", 0.3625, 0, 0.2715], ["O", "4i", 0.2494, 0, 0.4555], ["O", "4i", 0.273, 0, 0.0809], ["O", "8j", 0.021, 0.2602, 0.715]], "relaxed_in": "r²SCAN", "starting_structure": "a calculated one, made by putting other elements into a structure from the Materials Project or the Crystallography Open Database and relaxing it with the learned potential PET-OMat"}, "values": {"lines_allowed_by_symmetry": 15, "strongest_line_cm-1": 268, "strongest_line_percent_of_area": 29, "strongest_line_efficiency_1e-9_per_cm_per_sr": 640, "total_efficiency_1e-9_per_cm_per_sr": 2300, "lines": [{"frequency_cm-1": 87, "symmetry": "Bg", "area_percent_of_strongest": 14, "kinetic_energy_and_motion": "O 98%; turns SeO₄ groups"}, {"frequency_cm-1": 96, "symmetry": "Ag", "area_percent_of_strongest": 12, "kinetic_energy_and_motion": "O 53%, Se 47%; shifts SeO₄ groups"}, {"frequency_cm-1": 132, "symmetry": "Ag", "area_percent_of_strongest": 17, "kinetic_energy_and_motion": "Se 56%, O 44%; shifts SeO₄ groups"}, {"frequency_cm-1": 139, "symmetry": "Bg", "area_percent_of_strongest": 3, "kinetic_energy_and_motion": "Se 51%, O 49%; shifts SeO₄ groups"}, {"frequency_cm-1": 226, "symmetry": "Bg", "area_percent_of_strongest": "<1", "kinetic_energy_and_motion": "O 100%; turns SeO₄ groups"}, {"frequency_cm-1": 268, "symmetry": "Ag", "area_percent_of_strongest": 100, "kinetic_energy_and_motion": "O 79%, Se 21%; turns SeO₄ groups"}, {"frequency_cm-1": 320, "symmetry": "Ag", "area_percent_of_strongest": 18, "kinetic_energy_and_motion": "O 97%; bends SeO₄ groups"}, {"frequency_cm-1": 371, "symmetry": "Bg", "area_percent_of_strongest": 3, "kinetic_energy_and_motion": "O 72%, Se 28%; bends SeO₄ groups"}, {"frequency_cm-1": 376, "symmetry": "Bg", "area_percent_of_strongest": 12, "kinetic_energy_and_motion": "O 100%; bends SeO₄ groups"}, {"frequency_cm-1": 399, "symmetry": "Ag", "area_percent_of_strongest": 5, "kinetic_energy_and_motion": "O 80%, Se 20%; bends SeO₄ groups"}, {"frequency_cm-1": 491, "symmetry": "Ag", "area_percent_of_strongest": 22, "kinetic_energy_and_motion": "O 87%; bends SeO₄ groups"}, {"frequency_cm-1": 763, "symmetry": "Bg", "area_percent_of_strongest": 11, "kinetic_energy_and_motion": "O 81%, Se 19%; stretches Se–O antisymmetrically"}, {"frequency_cm-1": 796, "symmetry": "Ag", "area_percent_of_strongest": 29, "kinetic_energy_and_motion": "O 83%, Se 17%; stretches Se–O antisymmetrically"}, {"frequency_cm-1": 865, "symmetry": "Ag", "area_percent_of_strongest": 62, "kinetic_energy_and_motion": "O 98%; stretches Se–O"}, {"frequency_cm-1": 952, "symmetry": "Ag", "area_percent_of_strongest": 40, "kinetic_energy_and_motion": "O 78%, Se 22%; stretches Se–O antisymmetrically"}], "optical_modes_by_where_symmetry_allows_them": {"Raman": "9Ag + 6Bg", "infrared": "7Au + 11Bu"}, "mean_electronic_permittivity": 3.28}, "ground_state": {"method": "r²SCAN", "program": "dft", "energy_above_hull_meV_per_atom": 1, "magnetic_order": "none"}, "notes_on_the_results": {"notes": ["In the vibration at 268 cm⁻¹, with the largest move of an atom taken as 0.1 Å, the first-order changes of length include +0.03 to +0.05 Å for In–O (2.12 to 2.17 Å long, and changing most at 2.12) and −0.08 to −0.05 Å for Ag–O (2.39 to 2.57 Å long, and changing most at 2.39).", "For the three strongest lines, the sites with at least 15% of the kinetic energy are: O2 (40%), O3 (29%) and Se (21%) in the Ag line at 268 cm⁻¹; O1 (55%), O3 (28%) and O2 (15%) in the Ag line at 865 cm⁻¹; O2 (68%) and Se (22%) in the Ag line at 952 cm⁻¹. An element's sites are numbered in the structure's order.", "With a least direct gap of only 1.66 eV in r²SCAN, the Raman strengths are rough, and in our test a gap of 1.2 eV gave ZnO the wrong strongest line. They grow fast as a gap narrows, so any error in the gap shows in them, and a laser of 2.33 eV that is near the real gap, or above it, gives other strengths, by resonance.", "A separate calculation of its harmonic spectrum, by frozen waves, found no imaginary mode at its own wavevectors."]}, "run_times": {"this_property": ["r²SCAN DFPT Γ-point phonons, permittivity and Born charges with their ground state (12 atoms, 96 k-points, further k-points of its own for the field's response): 40 s on 16 vCPUs (AMD EPYC).", "r²SCAN DFPT Raman tensors and χ⁽²⁾ with their ground state (12 atoms, 75 k-points, 144-point k-mesh for the density and further k-points of its own for the field's response): 75 s on 16 vCPUs (AMD EPYC).", "Together these used 31 vCPU-minutes."]}}